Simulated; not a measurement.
{"series": "H on the dangling bonds in a stack of SiO₂ on the polar faces of 4H-SiC (model 3)", "what_changes": "the site", "about": "These values are gathered from the members' own records, and the series may have further members that aren't given here. A pair of members is compared in the methods that have both. The methods disagree on it if two put it in opposite orders, each by more than any stated margin, and it's otherwise too close to tell if one is within that margin. Signs are counted likewise. A percentage is null where the mean size is within the margin. Agreement between methods doesn't show that they're right.", "quantities": [{"quantity": "the binding energy against the free atoms or radicals, in eV, with the Fermi level at mid-gap in 4H-SiC", "methods_and_checks": ["Plane-wave PAW DFT, with waves that fade out about a cutoff of 510 eV and end at 561, the one k-point (¼, ¼, ¼) and 0.01 eV of Gaussian smearing. The meta-GGA r²SCAN and the screened hybrid HSE06 each relaxed all the atoms, at a fixed lattice. The learned potential PET-MAD proposed the forms. Each defect is in its lowest held charge, and a group such as OH is whole unless a note says otherwise. A layer's band edges are calculated apart, in the same functional on a k-mesh, and lined up by the potential at its inner atoms. They are the bulk material's, and lack a thin layer's confinement, though a monolayer's are those of the lone sheet. A crystal's have r²SCAN's shift from spin–orbit coupling, which nothing else has, and a glass's lie in the tails of its bands. Against 10 measured activation energies of H₂'s reaction with dangling bonds and of the H's loss, with zero-point terms, HSE06 was 0.35 eV off on average (16% of their size). That missed our marks, but beat predicting no change between like cases. The others' mean misses were: HISS 0.36 eV (17%), r²SCAN 0.39 eV (18%). At the Si and Ge of a channel, its barriers counted from H₂ in the gas were on average 0.33 eV too low (21%), and its energies to free an H atom 0.48 eV too high (18%). Some of the measured barriers count from H₂ dissolved in the oxide, which could move that first error by 0.1 eV (6%) either way. Those are all in Si, SiGe, SiC or SiO₂, and no other material's, passivant's or step's energy was checked. r²SCAN's anharmonic X–H stretches were on average 2.6% from 12 measured ones, some of them on free surfaces. That failed our check, as it did no better between like cases than predicting no change. Against 10 measured levels of dangling bonds at Si and SiC under SiO₂, HSE06 was 0.58 eV off on average (28% of the gap). That failed our check, as it did no better between like cases than predicting no change. On Si its +1/0 levels were on average 0.31 eV too low (28%), and its 0/−1 levels 0.13 eV too high (12%). On SiC those of a C adatom over a second-layer C, which may not be the measured centre, were 2.01 eV too high (62%). On the hollow site, which was tried afterwards, its +1/0 level was 0.43 eV too low (13%), and its 0/−1 level 0.92 eV too high (28%). Against 46 measured levels of main-group defects in bulk crystals, placed in the middle of such stacks' channels, HSE06 gave a value for 43, and was 0.13 eV off on average (7% of the gap). That missed our marks, but beat predicting no change between like cases. Against 24 measured levels of transition metals placed likewise, HSE06 was 0.18 eV off on average (13% of the gap). That passed our check. Against 9 measured levels in insulators, which are less surely assigned, HSE06 gave a value for 7, and was 0.54 eV off on average (8% of the insulator's calculated gap), mostly too low. That missed our marks, but beat predicting no change between like cases. Against 36 measured valence offsets at insulators, HSE06 was 0.73 eV off on average (36% of their size), mostly too low. That missed our marks, but beat predicting no change between like cases. HSE06's isotropic hyperfine couplings were a median of 22% from 9 measured ones. That missed our marks, but beat predicting no change between like cases. For SiO₂ on the polar faces of 4H-SiC (model 3), the HSE06 barrier for holes from 4H-SiC into amorphous SiO₂, at its (0001) face, is 0.30 eV (11%) under the median of 4 laboratories' measurements, which span 1.1 eV. For SiO₂ on the polar faces of 4H-SiC (model 3), the HSE06 barrier for electrons from the valence edge of 4H-SiC into amorphous SiO₂, at its (0001) face, is 1.05 eV (18%) under one laboratory's measurement."], "members": [{"member": "a dangling bond on C, backed by three Si (a C adatom on the hollow site), at H182, 0.4 Å into the amorphous SiO₂ from interface 1, the Si face, (0001), of 4H-SiC under SiO₂", "HSE06": 4.72, "HISS": 4.75, "r²SCAN": 4.67}, {"member": "a dangling bond on C, backed by three Si, at H184, 0.9 Å into the 4H-SiC from interface 2, the C face, (000-1), of 4H-SiC under SiO₂", "HSE06": 4.46, "HISS": 4.47, "r²SCAN": 4.41}, {"member": "a dangling bond on C, backed by three Si, at H186, 0.9 Å into the 4H-SiC from interface 2, the C face, (000-1), of 4H-SiC under SiO₂", "HSE06": 4.37, "HISS": 4.4, "r²SCAN": 4.32}, {"member": "a dangling bond on C, backed by three Si, at H187, 0.9 Å into the 4H-SiC from interface 2, the C face, (000-1), of 4H-SiC under SiO₂", "HSE06": 4.49, "HISS": 4.5, "r²SCAN": 4.44}, {"member": "a dangling bond on C, backed by three Si, at H188, 0.9 Å into the 4H-SiC from interface 2, the C face, (000-1), of 4H-SiC under SiO₂", "HSE06": 4.38, "HISS": 4.42, "r²SCAN": 4.32}, {"member": "a dangling bond on C, backed by three Si, at H189, 0.9 Å into the 4H-SiC from interface 2, the C face, (000-1), of 4H-SiC under SiO₂", "HSE06": 4.48, "HISS": 4.49, "r²SCAN": 4.43}, {"member": "a dangling bond on Si, backed by three C, at H183, 0.7 Å into the 4H-SiC from interface 1, the Si face, (0001), of 4H-SiC under SiO₂", "HSE06": 3.87, "HISS": 3.94, "r²SCAN": 3.9}], "agreement": {"margin": 0.05, "all methods": {"on_each_member's_sign": {"agree": 7, "disagree": 0}, "on_each_pair's_order": {"agree": 16, "disagree": 0, "too_close_to_tell": 5}}, "HISS against HSE06": {"on_each_member's_sign": {"agree": 7, "disagree": 0}, "on_each_pair's_order": {"agree": 16, "disagree": 0, "too_close_to_tell": 5}, "mean_difference": 0.0286, "mean_absolute_difference_as_percent_of_the_mean_size": 0.6, "mean_absolute_difference_in_changes_between_members_as_percent_of_their_mean_size": 9.0}, "r²SCAN against HSE06": {"on_each_member's_sign": {"agree": 7, "disagree": 0}, "on_each_pair's_order": {"agree": 17, "disagree": 0, "too_close_to_tell": 4}, "mean_difference": -0.04, "mean_absolute_difference_as_percent_of_the_mean_size": 1.1, "mean_absolute_difference_in_changes_between_members_as_percent_of_their_mean_size": 9.3}}}, {"quantity": "the energy that passivation takes up, in eV, with atoms exchanged with their elements and the Fermi level at mid-gap in 4H-SiC", "methods_and_checks": ["Plane-wave PAW DFT, with waves that fade out about a cutoff of 510 eV and end at 561, the one k-point (¼, ¼, ¼) and 0.01 eV of Gaussian smearing. The meta-GGA r²SCAN and the screened hybrid HSE06 each relaxed all the atoms, at a fixed lattice. The learned potential PET-MAD proposed the forms. Each defect is in its lowest held charge, and a group such as OH is whole unless a note says otherwise. A layer's band edges are calculated apart, in the same functional on a k-mesh, and lined up by the potential at its inner atoms. They are the bulk material's, and lack a thin layer's confinement, though a monolayer's are those of the lone sheet. A crystal's have r²SCAN's shift from spin–orbit coupling, which nothing else has, and a glass's lie in the tails of its bands. Against 10 measured activation energies of H₂'s reaction with dangling bonds and of the H's loss, with zero-point terms, HSE06 was 0.35 eV off on average (16% of their size). That missed our marks, but beat predicting no change between like cases. The others' mean misses were: HISS 0.36 eV (17%), r²SCAN 0.39 eV (18%). At the Si and Ge of a channel, its barriers counted from H₂ in the gas were on average 0.33 eV too low (21%), and its energies to free an H atom 0.48 eV too high (18%). Some of the measured barriers count from H₂ dissolved in the oxide, which could move that first error by 0.1 eV (6%) either way. Those are all in Si, SiGe, SiC or SiO₂, and no other material's, passivant's or step's energy was checked. r²SCAN's anharmonic X–H stretches were on average 2.6% from 12 measured ones, some of them on free surfaces. That failed our check, as it did no better between like cases than predicting no change. Against 10 measured levels of dangling bonds at Si and SiC under SiO₂, HSE06 was 0.58 eV off on average (28% of the gap). That failed our check, as it did no better between like cases than predicting no change. On Si its +1/0 levels were on average 0.31 eV too low (28%), and its 0/−1 levels 0.13 eV too high (12%). On SiC those of a C adatom over a second-layer C, which may not be the measured centre, were 2.01 eV too high (62%). On the hollow site, which was tried afterwards, its +1/0 level was 0.43 eV too low (13%), and its 0/−1 level 0.92 eV too high (28%). Against 46 measured levels of main-group defects in bulk crystals, placed in the middle of such stacks' channels, HSE06 gave a value for 43, and was 0.13 eV off on average (7% of the gap). That missed our marks, but beat predicting no change between like cases. Against 24 measured levels of transition metals placed likewise, HSE06 was 0.18 eV off on average (13% of the gap). That passed our check. Against 9 measured levels in insulators, which are less surely assigned, HSE06 gave a value for 7, and was 0.54 eV off on average (8% of the insulator's calculated gap), mostly too low. That missed our marks, but beat predicting no change between like cases. Against 36 measured valence offsets at insulators, HSE06 was 0.73 eV off on average (36% of their size), mostly too low. That missed our marks, but beat predicting no change between like cases. HSE06's isotropic hyperfine couplings were a median of 22% from 9 measured ones. That missed our marks, but beat predicting no change between like cases. For SiO₂ on the polar faces of 4H-SiC (model 3), the HSE06 barrier for holes from 4H-SiC into amorphous SiO₂, at its (0001) face, is 0.30 eV (11%) under the median of 4 laboratories' measurements, which span 1.1 eV. For SiO₂ on the polar faces of 4H-SiC (model 3), the HSE06 barrier for electrons from the valence edge of 4H-SiC into amorphous SiO₂, at its (0001) face, is 1.05 eV (18%) under one laboratory's measurement."], "members": [{"member": "a dangling bond on C, backed by three Si (a C adatom on the hollow site), at H182, 0.4 Å into the amorphous SiO₂ from interface 1, the Si face, (0001), of 4H-SiC under SiO₂", "HSE06": -2.46, "HISS": -2.49, "r²SCAN": -2.33}, {"member": "a dangling bond on C, backed by three Si, at H184, 0.9 Å into the 4H-SiC from interface 2, the C face, (000-1), of 4H-SiC under SiO₂", "HSE06": -2.19, "HISS": -2.21, "r²SCAN": -2.07}, {"member": "a dangling bond on C, backed by three Si, at H186, 0.9 Å into the 4H-SiC from interface 2, the C face, (000-1), of 4H-SiC under SiO₂", "HSE06": -2.1, "HISS": -2.13, "r²SCAN": -1.99}, {"member": "a dangling bond on C, backed by three Si, at H187, 0.9 Å into the 4H-SiC from interface 2, the C face, (000-1), of 4H-SiC under SiO₂", "HSE06": -2.22, "HISS": -2.24, "r²SCAN": -2.11}, {"member": "a dangling bond on C, backed by three Si, at H188, 0.9 Å into the 4H-SiC from interface 2, the C face, (000-1), of 4H-SiC under SiO₂", "HSE06": -2.12, "HISS": -2.16, "r²SCAN": -1.98}, {"member": "a dangling bond on C, backed by three Si, at H189, 0.9 Å into the 4H-SiC from interface 2, the C face, (000-1), of 4H-SiC under SiO₂", "HSE06": -2.21, "HISS": -2.23, "r²SCAN": -2.1}, {"member": "a dangling bond on Si, backed by three C, at H183, 0.7 Å into the 4H-SiC from interface 1, the Si face, (0001), of 4H-SiC under SiO₂", "HSE06": -1.61, "HISS": -1.67, "r²SCAN": -1.57}], "agreement": {"margin": 0.05, "all methods": {"on_each_member's_sign": {"agree": 7, "disagree": 0}, "on_each_pair's_order": {"agree": 16, "disagree": 0, "too_close_to_tell": 5}}, "HISS against HSE06": {"on_each_member's_sign": {"agree": 7, "disagree": 0}, "on_each_pair's_order": {"agree": 16, "disagree": 0, "too_close_to_tell": 5}, "mean_difference": -0.0314, "mean_absolute_difference_as_percent_of_the_mean_size": 1.5, "mean_absolute_difference_in_changes_between_members_as_percent_of_their_mean_size": 5.9}, "r²SCAN against HSE06": {"on_each_member's_sign": {"agree": 7, "disagree": 0}, "on_each_pair's_order": {"agree": 17, "disagree": 0, "too_close_to_tell": 4}, "mean_difference": 0.109, "mean_absolute_difference_as_percent_of_the_mean_size": 5.1, "mean_absolute_difference_in_changes_between_members_as_percent_of_their_mean_size": 12.2}}}]}